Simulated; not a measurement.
{"material": "amorphous SiO₂/largely crystalline HfO₂ with an oxide layer of Tm, at 3.6×10¹⁴ cations/cm²", "family": "thinner and thicker dipole layers between amorphous silica and largely crystalline hafnia", "design": {"dopant": "Tm", "codopant": null, "share": 50, "cations": 4}, "added_cations_1e14_per_cm2": {"Tm": 3.63}, "method": "Learned potentials made this structure. NEP89 quenched the two films, and PET-MAD relaxed them, and then, with every mass set to 25 u, melted the middle of the stack at 5000 K, held it at 3200 K for 4.5 ps, cooled it to 1400 K in 9 ps and then to 100 K, and relaxed it. r²SCAN in our DFT code at 500 eV (PAW, Γ point, dipole correction) then relaxed it for up to 12 steps, towards 0.12 eV/Å. Atoms tagged 0 stayed where the potentials put them, and those tagged 2 moved as one body. The undoped stacks' and crystalline oxides' values were calculated beforehand in our DFT code, with the same PAW files. A threshold shift is the vacuum step of a blank, which is the same stack with a layer of HfO₂, less this stack's. The learned potential is poor for open 4f shells, so it melted Lu in place of Tm, and only the DFT relaxation tells the two apart. There Tm is trivalent, with its 4f electrons held in the core, so their levels are left out of the gap. The blank's layer has as many cations as this one. What HSE06 adds to the blank is taken from a blank with eight. No cell was tested for whether bonds still join the silica to the hafnia.", "check_against_measurements": "At this dose the method failed its check. With La, Al and Y, mean shifts from the blank were 0.165 V off, where predicting no shift gives 0.166, though the three came out in the measured order. From the stack with no layer, which wasn't the check's zero, they were 0.05 V off. The measured values were interpolated or scaled from other doses, and the other elements and quantities are unchecked at this one. No measured shift was compared for Tm.", "limits": "There is no silicon channel, gate metal or fixed charge, and the layer was put at the interface by hand. The potentials have no explicit long-range electrostatics. PET-MAD's energies favour large dipoles more than r²SCAN's do, so it probably exaggerates differences between layers. The slab's free faces can set its gap. The melt's height is fixed by an assumed volume for each oxide, which the added thickness mostly repeats.", "note": "This is one small glass. Its step scatters from glass to glass by 0.6 to 1.2 V, depending on the layer, so only the mean of many is a prediction. A state's shares are as our DFT code divides it among the atoms, and another division would give other shares.", "caution": "Some of these results are doubtful; see the notes after them.", "zero_of_the_shifts": "The blank only adds HfO₂ to HfO₂, which should shift nothing, yet its vacuum step lies 0.21 ± 0.05 V from that of the stack with no layer, for an unknown cause. So the zero of these shifts is unsure by about that much, and those from the blank were mostly more negative than the measured ones. This layer's mean shift is negative from the blank and positive from the stack with no layer, so the calculation doesn't show which way it moves a threshold.", "threshold_shift_of_all_cells_V": {"mean": -0.012, "standard_error": 0.068, "cells": 128, "mean_from_the_stack_with_no_layer": 0.201}, "r2SCAN": {"vacuum_step_hafnia_less_silica_eV": -2.26, "slab_gap_eV": 3.581, "highest_filled_state_shares": {"O": 0.95, "Si": 0.03, "Hf": 0.01, "Tm": 0.01}, "lowest_empty_state_shares": {"O": 0.44, "Si": 0.03, "Hf": 0.42, "Tm": 0.11}, "threshold_shift_V": 1.597, "largest_force_left_eV_per_angstrom": 0.13, "dopants": {"Tm": {"effective_coordination_number": 5.17, "oxygen_bond_angstrom": 2.202, "share_of_its_oxygens_on_Si": 0.55, "share_of_its_oxygens_on_Hf": 0.8}}, "Si_O_Si_bridges": 39, "oxygens_on_one_Si": 18, "O_O_bonds": 0}, "structure_from_the_learned_potentials": {"cell_angstrom": [10.5, 10.5, 28.0], "elements": "O Si Si O Si Si O O O O O O O O Si Si O Si O O Si O Si O O O O O O O O O Si Si Si Si O Si O O O O O O O O O Si Si Si O O Si O Si Si Si O O Si O Si O O O O O O O O Si O O O O Hf O Hf Hf O O Hf O O Hf O O O O O O O O O Hf O O O O Hf Hf O Hf Hf Hf O O Hf O Hf O O Hf Hf Hf O Hf O Hf Hf O Hf O O O O O O O O O O O O Hf O O Hf O O Hf Hf O O O O O O O O Tm Tm Tm Tm", "tags": "0011110101001001111010101000011110000011100111111000010001011110000010012121122121112112222211121212122112222122222112121111111221211112222112121111111111", "positions_angstrom": [[3.792, 8.636, 7.855], [7.759, 6.128, 6.122], [9.793, 1.336, 9.716], [5.111, 0.945, 12.775], [0.114, 8.78, 9.247], [2.366, 9.45, 11.34], [2.529, 9.743, 5.926], [3.891, 4.964, 10.019], [0.84, 8.974, 7.729], [9.72, 7.38, 9.22], [9.82, 1.981, 8.257], [0.315, 0.647, 6.237], [1.147, 8.691, 10.532], [5.934, 2.507, 5.831], [5.158, 8.145, 8.596], [9.916, 10.089, 15.327], [7.35, 3.876, 11.882], [3.225, 1.004, 9.319], [0.825, 0.542, 15.407], [5.305, 6.587, 8.214], [0.617, 2.978, 11.898], [7.894, 6.068, 7.733], [0.193, 4.987, 15.477], [7.062, 10.428, 5.786], [6.332, 3.148, 9.67], [6.581, 5.103, 5.674], [7.075, 1.338, 7.984], [5.059, 8.904, 5.548], [7.426, 7.683, 5.713], [5.167, 8.137, 10.176], [9.449, 5.564, 14.641], [6.32, 0.599, 10.479], [7.725, 3.578, 10.335], [0.003, 4.905, 6.261], [1.467, 10.311, 7.01], [2.9, 5.617, 6.055], [6.392, 8.9, 7.853], [5.436, 4.038, 6.139], [10.19, 3.396, 15.91], [6.513, 9.282, 12.479], [8.538, 2.166, 10.326], [0.161, 3.307, 6.107], [8.515, 2.015, 5.935], [3.793, 3.77, 12.584], [2.028, 0.114, 12.471], [0.467, 1.846, 10.724], [3.148, 2.059, 10.564], [8.102, 2.812, 12.863], [6.084, 1.589, 9.225], [7.073, 1.446, 6.365], [10.377, 5.223, 7.859], [4.625, 1.343, 8.563], [3.629, 8.592, 6.219], [8.621, 4.839, 9.84], [6.535, 8.962, 6.214], [9.963, 1.967, 6.637], [4.356, 5.309, 8.478], [1.489, 4.245, 11.308], [9.2, 5.596, 5.54], [3.078, 4.735, 11.423], [3.24, 10.099, 10.141], [6.459, 0.324, 12.101], [9.782, 10.2, 9.568], [1.372, 5.433, 5.587], [4.016, 4.548, 5.468], [2.956, 5.472, 7.68], [5.168, 4.098, 7.754], [2.117, 0.875, 8.084], [9.677, 3.183, 12.61], [3.246, 7.139, 5.647], [9.157, 5.873, 8.712], [8.767, 0.718, 15.32], [4.272, 7.49, 22.532], [4.431, 4.09, 18.546], [0.774, 10.305, 22.488], [5.732, 0.11, 18.338], [4.182, 9.197, 18.86], [0.774, 3.685, 20.997], [4.274, 8.936, 21.01], [7.62, 3.361, 14.31], [6.026, 5.1, 20.516], [2.381, 10.434, 18.347], [7.788, 3.805, 18.878], [3.19, 8.572, 12.438], [4.273, 3.684, 21.0], [0.506, 5.648, 16.931], [0.823, 9.006, 18.926], [6.025, 10.35, 20.526], [0.773, 5.05, 22.472], [7.771, 10.304, 22.487], [7.776, 5.051, 22.472], [2.524, 5.098, 20.517], [3.409, 1.811, 14.924], [4.651, 4.334, 15.611], [3.994, 7.916, 16.984], [7.771, 2.246, 22.528], [2.906, 6.635, 17.933], [7.771, 7.491, 22.531], [9.41, 9.223, 16.711], [6.022, 6.346, 22.102], [3.768, 5.488, 14.203], [4.271, 2.244, 22.53], [0.774, 8.938, 21.013], [9.796, 10.121, 18.471], [3.39, 1.756, 12.556], [2.524, 2.57, 20.715], [9.524, 7.824, 20.721], [7.773, 8.937, 21.011], [9.522, 10.35, 20.531], [6.292, 5.128, 18.319], [6.022, 7.823, 20.72], [2.522, 10.351, 20.528], [9.522, 6.345, 22.103], [9.522, 1.103, 22.112], [2.523, 6.346, 22.102], [0.746, 3.99, 18.98], [7.407, 5.547, 14.735], [0.773, 2.246, 22.527], [7.421, 8.063, 17.157], [6.022, 1.099, 22.109], [2.425, 3.194, 16.921], [2.393, 4.79, 18.238], [1.643, 4.694, 14.741], [7.702, 9.606, 18.739], [0.637, 0.969, 18.113], [2.686, 9.474, 16.602], [6.232, 1.742, 17.09], [9.522, 2.571, 20.717], [4.277, 10.302, 22.484], [5.696, 6.059, 13.65], [4.274, 5.05, 22.473], [7.563, 7.371, 15.384], [0.027, 8.976, 14.341], [5.792, 9.323, 16.85], [1.443, 2.443, 15.254], [9.524, 5.098, 20.515], [6.021, 2.571, 20.716], [7.772, 3.686, 20.998], [2.524, 7.824, 20.72], [3.249, 6.094, 12.29], [4.36, 2.622, 16.551], [2.523, 1.101, 22.11], [3.957, 1.19, 18.12], [0.773, 7.491, 22.531], [7.697, 1.262, 12.671], [3.452, 7.321, 15.074], [7.302, 4.67, 16.548], [7.97, 6.595, 18.439], [1.466, 2.454, 13.196], [5.674, 6.832, 17.445], [8.078, 2.507, 16.146], [9.484, 5.077, 18.372], [5.136, 7.749, 12.161], [2.087, 9.264, 14.38]]}, "structure_after_r2SCAN": {"cell_angstrom": [10.5, 10.5, 28.0], "elements": "O Si Si O Si Si O O O O O O O O Si Si O Si O O Si O Si O O O O O O O O O Si Si Si Si O Si O O O O O O O O O Si Si Si O O Si O Si Si Si O O Si O Si O O O O O O O O Si O O O O Hf O Hf Hf O O Hf O O Hf O O O O O O O O O Hf O O O O Hf Hf O Hf Hf Hf O O Hf O Hf O O Hf Hf Hf O Hf O Hf Hf O Hf O O O O O O O O O O O O Hf O O Hf O O Hf Hf O O O O O O O O Tm Tm Tm Tm", "tags": "0011110101001001111010101000011110000011100111111000010001011110000010012121122121112112222211121212122112222122222112121111111221211112222112121111111111", "positions_angstrom": [[3.792, 8.636, 7.855], [7.759, 6.128, 6.122], [9.77, 1.301, 9.691], [5.156, 0.932, 12.742], [0.074, 8.775, 9.205], [2.37, 9.436, 11.21], [2.529, 9.743, 5.926], [3.916, 4.913, 9.994], [0.84, 8.974, 7.729], [9.698, 7.375, 9.216], [9.82, 1.981, 8.257], [0.315, 0.647, 6.237], [1.122, 8.703, 10.464], [5.934, 2.507, 5.831], [5.158, 8.145, 8.596], [9.913, 9.956, 15.166], [7.388, 3.836, 11.892], [3.224, 1.015, 9.289], [0.822, 0.374, 15.068], [5.305, 6.587, 8.214], [0.644, 2.911, 11.826], [7.894, 6.068, 7.733], [0.338, 5.004, 15.126], [7.062, 10.428, 5.786], [6.322, 3.131, 9.696], [6.581, 5.103, 5.674], [7.075, 1.338, 7.984], [5.059, 8.904, 5.548], [7.426, 7.683, 5.713], [5.178, 8.152, 10.172], [9.663, 5.551, 14.179], [6.347, 0.569, 10.459], [7.73, 3.566, 10.322], [0.003, 4.905, 6.261], [1.467, 10.311, 7.01], [2.9, 5.617, 6.055], [6.392, 8.9, 7.853], [5.436, 4.038, 6.139], [10.267, 3.464, 15.646], [6.528, 9.241, 12.471], [8.536, 2.149, 10.324], [0.161, 3.307, 6.107], [8.515, 2.015, 5.935], [3.824, 3.72, 12.52], [2.054, 0.073, 12.374], [0.479, 1.766, 10.676], [3.133, 2.05, 10.542], [8.153, 2.72, 12.812], [6.083, 1.576, 9.221], [7.073, 1.446, 6.365], [10.377, 5.223, 7.859], [4.625, 1.343, 8.563], [3.629, 8.592, 6.219], [8.61, 4.84, 9.843], [6.535, 8.962, 6.214], [9.963, 1.967, 6.637], [4.356, 5.309, 8.478], [1.499, 4.193, 11.252], [9.2, 5.596, 5.54], [3.084, 4.68, 11.366], [3.272, 10.09, 10.063], [6.481, 0.272, 12.072], [9.722, 10.174, 9.526], [1.372, 5.433, 5.587], [4.016, 4.548, 5.468], [2.956, 5.472, 7.68], [5.168, 4.098, 7.754], [2.117, 0.875, 8.084], [9.709, 3.108, 12.54], [3.246, 7.139, 5.647], [9.157, 5.873, 8.712], [8.944, 0.655, 15.837], [4.238, 7.529, 22.073], [4.391, 4.072, 18.269], [0.74, 10.344, 22.028], [5.74, 0.086, 17.932], [4.184, 9.179, 18.428], [0.74, 3.724, 20.538], [4.24, 8.975, 20.551], [7.709, 3.265, 14.266], [5.992, 5.139, 20.057], [2.354, 10.412, 17.93], [7.784, 3.77, 18.385], [3.138, 8.495, 12.27], [4.239, 3.723, 20.541], [0.574, 5.761, 16.55], [0.753, 9.15, 18.483], [5.992, 10.388, 20.067], [0.739, 5.089, 22.013], [7.737, 10.343, 22.028], [7.742, 5.09, 22.014], [2.49, 5.137, 20.058], [3.412, 1.818, 14.77], [4.861, 4.39, 15.631], [4.05, 7.94, 16.589], [7.737, 2.285, 22.069], [2.999, 6.656, 17.563], [7.737, 7.53, 22.072], [9.538, 8.927, 16.466], [5.989, 6.385, 21.643], [3.894, 5.361, 14.063], [4.238, 2.283, 22.072], [0.74, 8.977, 20.554], [9.726, 10.305, 17.965], [3.414, 1.704, 12.521], [2.49, 2.609, 20.256], [9.49, 7.862, 20.262], [7.74, 8.976, 20.552], [9.488, 10.389, 20.072], [6.229, 5.142, 17.832], [5.989, 7.862, 20.26], [2.489, 10.39, 20.069], [9.489, 6.384, 21.644], [9.488, 1.142, 21.652], [2.489, 6.385, 21.643], [0.667, 4.071, 18.54], [7.625, 5.536, 14.336], [0.74, 2.285, 22.068], [7.45, 8.058, 16.77], [5.989, 1.138, 21.65], [2.435, 3.186, 16.706], [2.358, 4.853, 17.88], [1.834, 4.681, 14.538], [7.69, 9.649, 18.307], [0.725, 1.071, 17.611], [2.703, 9.446, 16.189], [6.237, 1.769, 16.837], [9.488, 2.61, 20.258], [4.244, 10.341, 22.025], [5.803, 5.937, 13.436], [4.24, 5.089, 22.014], [7.706, 7.349, 15.011], [-0.189, 8.959, 13.984], [5.823, 9.32, 16.423], [1.404, 2.299, 15.178], [9.49, 5.137, 20.056], [5.988, 2.61, 20.257], [7.738, 3.724, 20.539], [2.49, 7.863, 20.261], [3.278, 6.039, 12.22], [4.36, 2.619, 16.376], [2.489, 1.14, 21.651], [3.958, 1.164, 17.823], [0.74, 7.53, 22.072], [7.759, 1.16, 12.669], [3.559, 7.272, 14.726], [7.6, 4.846, 16.23], [7.858, 6.652, 18.158], [1.476, 2.399, 13.13], [5.716, 6.824, 16.942], [8.12, 2.642, 16.205], [9.436, 5.223, 17.897], [5.121, 7.708, 12.151], [1.956, 9.08, 14.096]]}, "notes_on_the_results": {"known_limit": "Where our DFT code holds a lanthanide's 4f shell in the core, it uses pslibrary's PAW files with an added f projector. That projector was set by agreement with VASP, so a repeat in VASP isn't wholly independent. "}, "run_times": ["melt and quench of 2 cells with the learned potential PET-MAD, 64 runs (154 atoms): 1,906 to 5,126 s each on 4 vCPUs (AMD EPYC, Intel Xeon).", "r²SCAN relaxation in our DFT code, 128 runs (154 atoms): 114 to 823 s each on 16 vCPUs (AMD EPYC, Intel Xeon).", "HSE06 single point in our DFT code, 4 runs (154 atoms): 477 to 564 s each on 16 vCPUs (AMD EPYC)."]}